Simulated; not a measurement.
{"formula": "FeTa2Se6", "space_group": "C2/m", "property": "magnetic ground state among collinear orders", "method": {"name": "r²SCAN+rVV10", "program": "dft", "known_error": "On metals of V to Ni other than oxides and halides in our tests, it told rightly whether a magnet has a net moment or is an antiferromagnet in 82 of 96, made strong magnets' net moments 14% too large on average, and gave moments to 13 of 22 that have no magnetic order. Its competing phases and elements may have used any of our builds. Put on one zero, their energies agreed within 0.13 meV per atom in nine of ten, but about one magnetic run in fifty ended in another state."}, "notes": ["The moments are spins alone, and a site's is that within a sphere whose radius is about 0.4 of its atom's shortest bond.", "The values with spin–orbit coupling rest on a further run, with no atom moved and the spins started along c. All the others leave it out.", "Plain r²SCAN's moments in the antiferromagnetic metals that we tested were about right where the measured ones are large, but 1 to 2 μB too high where those are about 2 μB or less. Plain r²SCAN also gives moments, small or large, to many metals that have no magnetic order.", "Without a U, r²SCAN+rVV10 can turn an insulating sulfide or selenide with moments into a metal, as r²SCAN did GaV₄S₈ in our tests, though most such metals had no gap in HSE06 either."], "caution": "Some of these results are doubtful; see the notes after them.", "structure": {"cell": {"a": 12.786, "b": 3.401, "c": 10.416, "beta": 118.86}, "sites": [["Fe", "2a", 0, 0, 0], ["Ta", "4i", 0.3267, 0, 0.7159], ["Se", "4i", 0.0023, 0, 0.231], ["Se", "4i", 0.2121, 0, 0.1217], ["Se", "4i", 0.3367, 0, 0.4592]], "relaxed_in": "r²SCAN+rVV10", "starting_structure": "a calculated one from the Alexandria database"}, "values": {"magnetic_order": "antiferromagnetic", "kind_of_order_is_decided_in_this_method": false, "net_moment_μB_per_formula_unit": 0.0, "site_moments_μB": {"Fe": [2.55, -2.55], "Ta": [0.03, -0.03]}, "with_spin_orbit": {"sizes_of_spin_moments_μB": {"Fe": 2.54}}, "without_it_on_the_same_k_points": {"sizes_of_spin_moments_μB": {"Fe": 2.55}}, "list_of_orders": [{"order": "the ground state's order (spins opposed in none of the Fe–Fe pairs at 3.40 Å, all at 6.62 Å and all at 9.37 Å)", "energy_meV_per_magnetic_atom": -1.3}, {"order": "spins opposed in none of the Fe–Fe pairs at 3.40 Å, all at 6.62 Å and half at 9.37 Å", "energy_meV_per_magnetic_atom": -0.9}, {"order": "spins opposed in none of the Fe–Fe pairs at 3.40 Å, all at 6.62 Å and none at 9.37 Å", "energy_meV_per_magnetic_atom": -0.5}, {"order": "spins opposed in none of the Fe–Fe pairs at 3.40 Å, none at 6.62 Å and all at 9.37 Å", "energy_meV_per_magnetic_atom": -0.4}, {"order": "parallel spins", "energy_meV_per_magnetic_atom": 0}, {"order": "spins opposed in all of the Fe–Fe pairs at 3.40 Å, half at 6.62 Å and half at 9.37 Å", "energy_meV_per_magnetic_atom": 41}]}, "ground_state": {"method": "r²SCAN+rVV10", "program": "dft", "energy_above_hull_meV_per_atom": 30}, "notes_on_the_results": {"notes": ["By their coarse meshes of k-points, the list's energies can be several meV off.", "The magnetic order is undecided, since the lowest states are too close to rank with confidence. One of them has a net moment of 2.4 μB per formula unit, and the values are for another. Spins are parallel out to 3.40 Å, and opposed in all of the Fe–Fe pairs at 6.62 Å and in none at 6.80 Å. The spins form alternating (100) layers, 5.6 Å apart.", "This is the lowest state found from 14 collinear starts. The list's distances and energies, per Fe, are from rougher runs with fewer k-points, on the structure relaxed from parallel spins. With the two compared states relaxed and with the full k-points, this state lies 3.1 meV per Fe below parallel spins. The list leaves out further states, from +0.1 up."]}}